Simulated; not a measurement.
{"material": "amorphous SiO₂/largely crystalline HfO₂ with an oxide layer of 75% B and 25% Ag", "family": "dipole layers between amorphous silica and largely crystalline hafnia", "design": {"dopant": "Ag", "codopant": "B", "share": 75}, "added_cations_1e14_per_cm2": {"Ag": 1.81, "B": 5.44}, "method": "Learned potentials made this structure. NEP89 quenched the two films, and PET-MAD relaxed them, and then, with every mass set to 25 u, melted the middle of the stack at 5000 K, held it at 3200 K for 4.5 ps, cooled it to 1400 K in 9 ps and then to 100 K, and relaxed it. r²SCAN at 500 eV (PAW, Γ point, dipole correction) then relaxed it for up to 12 steps, towards 0.12 eV/Å. Atoms tagged 0 stayed where the potentials put them, and those tagged 2 moved as one body. The undoped stacks' and crystalline oxides' values were calculated beforehand in the DFT code, with the same PAW files. A threshold shift is the vacuum step of a blank, which is the same stack with a layer of HfO₂, less this stack's.", "check_against_measurements": "This method missed its check: for six elements, differences between mean shifts were 0.32 V off, where 0.25 was allowed and predicting no change gives 0.44. That supports a large change's direction, and not its size. The other quantities are unchecked. No measured shift was compared for Ag. No measured shift was compared for B.", "limits": "There is no silicon channel, gate metal or fixed charge, and the layer was put at the interface by hand. The potentials have no explicit long-range electrostatics. PET-MAD's energies favour large dipoles more than r²SCAN's do, so it probably exaggerates differences between layers. The slab's free faces can set its gap. The melt's height is fixed by an assumed volume for each oxide, which the added thickness mostly repeats.", "note": "This is one small glass. Its step scatters from glass to glass by 0.6 to 1.2 V, depending on the layer, so only the mean of many is a prediction. A state's shares are as the DFT code divides it among the atoms, and another division would give other shares.", "zero_of_the_shifts": "The blank only adds HfO₂ to HfO₂, which should shift nothing, yet its vacuum step lies 0.26 ± 0.05 V from that of the stack with no layer, for an unknown cause. So the zero of these shifts is unsure by about that much, and those from the blank were mostly more negative than the measured ones.", "threshold_shift_of_all_cells_V": {"mean": -0.613, "standard_error": 0.095, "cells": 127, "mean_from_the_stack_with_no_layer": -0.352}, "r2SCAN": {"vacuum_step_hafnia_less_silica_eV": -1.41, "slab_gap_eV": 3.374, "highest_filled_state_shares": {"O": 0.3, "Si": 0.0, "Hf": 0.02, "B": 0.02, "Ag": 0.66}, "lowest_empty_state_shares": {"O": 0.4, "Si": 0.0, "Hf": 0.6, "B": 0.0, "Ag": 0.0}, "threshold_shift_V": 0.027, "largest_force_left_eV_per_angstrom": 0.073, "dopants": {"Ag": {"effective_coordination_number": 3.0, "oxygen_bond_angstrom": 2.307, "share_of_its_oxygens_on_Si": 0.33, "share_of_its_oxygens_on_Hf": 0.5}, "B": {"effective_coordination_number": 2.94, "oxygen_bond_angstrom": 1.372, "share_of_its_oxygens_on_Si": 0.25, "share_of_its_oxygens_on_Hf": 0.56}}, "Si_O_Si_bridges": 46, "oxygens_on_one_Si": 4, "O_O_bonds": 0}, "structure_from_the_learned_potentials": {"cell_angstrom": [10.5, 10.5, 29.0], "elements": "O O O O O O O O Si O Si O O O Si O Si O O Si O Si O O Si Si Si O O O Si O O O Si O Si O O O Si O O O O O O O O Si Si Si Si O Si O O O O Si O O Si O Si O Si O O O Si Si Hf O O Hf Hf O O O O Hf O O O O O Hf O Hf O O O O Hf O O Hf O Hf O Hf O O O O O O Hf O O O O Hf Hf Hf O Hf O O Hf O O O Hf O Hf O O O Hf Hf O O Hf O Hf O O O Hf O Hf O B O Ag B O O Ag B B B B O O O O O O O", "tags": "001010101101101100101000000111100101010101101000101000101111001110101011212122221212212111121121211212122211222212112122112122122122112111121211111111111111111111", "positions_angstrom": [[5.346, 7.885, 5.684], [6.791, 5.822, 6.085], [8.711, 10.462, 10.263], [0.037, 2.566, 6.9], [7.058, 6.656, 12.164], [3.437, 4.273, 8.319], [9.639, 9.307, 18.073], [1.665, 0.792, 5.932], [3.8, 8.994, 11.422], [7.523, 2.22, 10.501], [1.586, 2.216, 6.694], [7.234, 5.092, 10.036], [0.56, 9.489, 10.502], [2.336, 8.826, 7.43], [7.442, 0.784, 9.704], [1.803, 3.492, 10.144], [7.77, 0.373, 6.533], [4.191, 5.452, 6.06], [7.18, 3.979, 12.402], [1.474, 7.513, 7.907], [5.956, 0.299, 10.19], [8.383, 5.905, 6.354], [7.542, 0.557, 8.128], [5.347, 9.317, 7.88], [9.937, 8.491, 6.144], [5.214, 8.133, 8.995], [2.143, 9.734, 6.069], [0.839, 6.091, 14.176], [5.065, 8.467, 12.275], [3.934, 8.457, 9.897], [10.13, 0.231, 10.995], [5.153, 6.782, 8.08], [8.458, 3.424, 8.219], [5.432, 2.013, 12.127], [2.932, 2.97, 9.134], [3.693, 0.118, 11.447], [5.375, 6.476, 6.483], [7.53, 9.224, 12.461], [8.534, 5.994, 7.979], [2.402, 8.405, 11.922], [9.028, 3.075, 6.721], [7.774, 1.371, 13.029], [9.83, 4.453, 10.006], [8.937, 9.77, 6.234], [0.442, 6.842, 11.744], [9.098, 7.178, 5.607], [3.725, 9.862, 5.628], [1.899, 6.135, 7.127], [0.005, 1.824, 10.846], [8.52, 4.809, 9.09], [6.567, 8.137, 11.727], [2.922, 4.879, 6.888], [5.168, 9.394, 6.252], [10.449, 7.977, 7.598], [8.41, 10.378, 13.179], [0.84, 8.941, 5.365], [6.469, 8.106, 10.076], [0.483, 4.186, 12.268], [9.915, 10.42, 12.574], [0.339, 3.454, 10.815], [6.382, 10.398, 5.819], [2.355, 1.893, 8.08], [1.187, 8.018, 10.9], [4.143, 2.25, 9.897], [7.008, 2.418, 12.054], [8.192, 1.866, 6.025], [4.775, 1.18, 10.906], [2.261, 3.598, 6.096], [1.575, 7.302, 9.498], [8.988, 4.465, 5.87], [1.131, 5.646, 12.661], [6.593, 5.232, 11.527], [3.906, 2.398, 23.21], [6.91, 0.036, 16.087], [2.617, 4.152, 23.58], [5.5, 7.374, 18.06], [1.241, 4.15, 22.11], [0.119, 9.401, 21.813], [7.898, 5.894, 21.619], [7.893, 9.396, 21.619], [4.021, 4.114, 19.453], [3.903, 9.398, 23.21], [6.026, 8.191, 16.218], [5.372, 5.9, 21.812], [5.057, 7.649, 23.631], [6.65, 5.754, 18.011], [2.645, 9.399, 21.627], [5.095, 4.069, 17.475], [1.574, 5.94, 18.087], [0.455, 4.179, 17.931], [3.65, 3.894, 15.849], [7.863, 7.647, 23.571], [9.148, 0.638, 19.742], [4.163, 5.947, 17.702], [1.24, 7.652, 22.112], [9.195, 7.62, 19.795], [2.612, 0.649, 23.582], [2.814, 9.42, 19.534], [1.454, 7.778, 19.924], [3.909, 5.898, 23.208], [1.412, 0.613, 19.901], [6.492, 4.15, 22.105], [3.99, 0.643, 19.809], [10.303, 7.651, 23.635], [5.059, 4.149, 23.632], [2.615, 7.652, 23.583], [9.543, 2.818, 18.538], [9.57, 5.619, 18.426], [9.151, 9.398, 23.203], [2.648, 5.902, 21.626], [0.121, 2.401, 21.814], [5.367, 9.401, 21.815], [1.487, 4.098, 19.909], [9.153, 2.4, 23.203], [5.35, 0.775, 18.342], [10.466, 0.793, 18.247], [5.055, 0.65, 23.634], [2.79, 2.411, 19.451], [7.862, 0.652, 23.568], [10.302, 0.65, 23.632], [0.138, 7.475, 18.288], [4.474, 4.649, 13.689], [7.864, 4.152, 23.58], [7.124, 4.146, 20.055], [6.484, 0.651, 22.102], [7.895, 2.408, 21.62], [8.167, 9.344, 19.527], [0.124, 5.902, 21.819], [10.306, 4.148, 23.634], [4.008, 7.75, 19.482], [1.238, 0.65, 22.11], [9.153, 5.898, 23.206], [1.428, 2.298, 17.87], [6.52, 2.459, 18.024], [6.487, 7.65, 22.102], [6.686, 7.617, 19.884], [2.965, 5.869, 19.459], [6.665, 0.647, 19.954], [2.45, 10.292, 15.66], [2.647, 2.397, 21.628], [7.942, 5.943, 19.53], [5.369, 2.401, 21.814], [7.885, 2.354, 19.507], [4.067, 2.213, 17.799], [0.412, 5.965, 15.491], [4.949, 5.245, 11.472], [2.85, 1.908, 15.521], [8.302, 0.257, 15.876], [3.945, 9.798, 17.569], [1.66, 9.47, 17.771], [0.572, 9.134, 15.025], [4.027, 5.147, 12.52], [6.54, 9.326, 16.646], [2.709, 9.864, 16.883], [4.651, 4.345, 15.011], [2.73, 5.546, 12.315], [0.292, 4.72, 16.037], [8.752, 10.1, 14.74], [9.114, 0.931, 16.671], [6.596, 9.424, 18.08], [5.851, 4.456, 15.64], [0.134, 7.13, 16.194]]}, "structure_after_r2SCAN": {"cell_angstrom": [10.5, 10.5, 29.0], "elements": "O O O O O O O O Si O Si O O O Si O Si O O Si O Si O O Si Si Si O O O Si O O O Si O Si O O O Si O O O O O O O O Si Si Si Si O Si O O O O Si O O Si O Si O Si O O O Si Si Hf O O Hf Hf O O O O Hf O O O O O Hf O Hf O O O O Hf O O Hf O Hf O Hf O O O O O O Hf O O O O Hf Hf Hf O Hf O O Hf O O O Hf O Hf O O O Hf Hf O O Hf O Hf O O O Hf O Hf O B O Ag B O O Ag B B B B O O O O O O O", "tags": "001010101101101100101000000111100101010101101000101000101111001110101011212122221212212111121121211212122211222212112122112122122122112111121211111111111111111111", "positions_angstrom": [[5.346, 7.885, 5.684], [6.791, 5.822, 6.085], [8.713, 10.451, 10.234], [0.037, 2.566, 6.9], [7.006, 6.628, 12.164], [3.437, 4.273, 8.319], [8.994, 9.021, 17.971], [1.665, 0.792, 5.932], [3.783, 8.982, 11.41], [7.508, 2.206, 10.495], [1.586, 2.216, 6.694], [7.228, 5.071, 10.042], [0.563, 9.468, 10.465], [2.336, 8.826, 7.43], [7.431, 0.772, 9.701], [1.804, 3.493, 10.14], [7.77, 0.373, 6.533], [4.191, 5.452, 6.06], [7.13, 3.955, 12.402], [1.474, 7.513, 7.907], [5.942, 0.282, 10.167], [8.383, 5.905, 6.354], [7.542, 0.557, 8.128], [5.347, 9.317, 7.88], [9.937, 8.491, 6.144], [5.214, 8.133, 8.995], [2.143, 9.734, 6.069], [0.672, 5.952, 14.194], [5.057, 8.475, 12.257], [3.924, 8.44, 9.886], [10.136, 0.216, 10.951], [5.153, 6.782, 8.08], [8.458, 3.424, 8.219], [5.433, 1.949, 12.128], [2.932, 2.97, 9.134], [3.666, 0.103, 11.417], [5.375, 6.476, 6.483], [7.55, 9.202, 12.363], [8.534, 5.994, 7.979], [2.388, 8.388, 11.913], [9.028, 3.075, 6.721], [7.792, 1.344, 12.999], [9.843, 4.461, 9.981], [8.937, 9.77, 6.234], [0.403, 6.851, 11.772], [9.098, 7.178, 5.607], [3.725, 9.862, 5.628], [1.899, 6.135, 7.127], [0.003, 1.81, 10.789], [8.52, 4.809, 9.09], [6.55, 8.115, 11.706], [2.922, 4.879, 6.888], [5.168, 9.394, 6.252], [10.449, 7.977, 7.598], [8.419, 10.345, 13.11], [0.84, 8.941, 5.365], [6.466, 8.085, 10.06], [0.447, 4.146, 12.244], [9.93, 10.406, 12.53], [0.331, 3.434, 10.783], [6.382, 10.398, 5.819], [2.355, 1.893, 8.08], [1.173, 7.997, 10.898], [4.14, 2.255, 9.905], [6.994, 2.389, 12.051], [8.192, 1.866, 6.025], [4.763, 1.157, 10.894], [2.261, 3.598, 6.096], [1.558, 7.272, 9.498], [8.988, 4.465, 5.87], [1.06, 5.61, 12.663], [6.547, 5.205, 11.522], [3.162, 2.133, 23.065], [6.601, -0.619, 15.598], [1.873, 3.886, 23.435], [4.729, 7.138, 17.915], [0.496, 3.885, 21.965], [-0.626, 9.135, 21.668], [7.154, 5.628, 21.474], [7.148, 9.13, 21.474], [3.308, 3.839, 19.335], [3.159, 9.133, 23.065], [5.335, 7.863, 16.102], [4.627, 5.634, 21.667], [4.313, 7.383, 23.486], [5.895, 5.517, 17.891], [1.9, 9.133, 21.482], [4.442, 3.792, 17.356], [0.846, 5.659, 17.99], [-0.268, 3.901, 17.775], [3.2, 3.589, 15.625], [7.118, 7.382, 23.426], [8.43, 0.362, 19.62], [3.443, 5.662, 17.572], [0.496, 7.386, 21.966], [8.435, 7.332, 19.654], [1.868, 0.383, 23.436], [2.072, 9.164, 19.397], [0.69, 7.561, 19.753], [3.164, 5.633, 23.063], [0.687, 0.37, 19.805], [5.748, 3.884, 21.96], [3.256, 0.363, 19.694], [9.559, 7.386, 23.49], [4.315, 3.884, 23.487], [1.87, 7.386, 23.438], [8.839, 2.565, 18.439], [8.818, 5.33, 18.258], [8.407, 9.133, 23.057], [1.904, 5.637, 21.481], [-0.623, 2.135, 21.669], [4.623, 9.135, 21.67], [0.76, 3.827, 19.762], [8.409, 2.134, 23.058], [4.625, 0.478, 18.241], [9.787, 0.52, 18.136], [4.31, 0.384, 23.489], [2.065, 2.142, 19.311], [7.117, 0.386, 23.422], [9.557, 0.384, 23.486], [-0.62, 7.152, 18.162], [4.234, 4.265, 13.527], [7.12, 3.886, 23.435], [6.385, 3.867, 19.896], [5.74, 0.385, 21.957], [7.151, 2.142, 21.474], [7.459, 9.088, 19.372], [-0.62, 5.636, 21.674], [9.562, 3.882, 23.488], [3.246, 7.478, 19.357], [0.494, 0.385, 21.964], [8.409, 5.632, 23.06], [0.725, 2.048, 17.726], [5.818, 2.137, 17.875], [5.743, 7.385, 21.956], [5.935, 7.398, 19.703], [2.257, 5.581, 19.329], [5.936, 0.356, 19.822], [2.007, 10.009, 15.461], [1.902, 2.131, 21.483], [7.187, 5.676, 19.378], [4.624, 2.135, 21.669], [7.177, 2.072, 19.359], [3.36, 1.936, 17.683], [-0.029, 5.737, 15.397], [4.9, 5.228, 11.487], [2.312, 1.644, 15.299], [7.898, -0.113, 15.71], [3.317, 9.448, 17.465], [1.008, 9.481, 17.6], [0.36, 8.613, 14.722], [3.916, 5.028, 12.465], [5.997, 8.972, 16.405], [2.113, 9.668, 16.729], [4.283, 4.019, 14.869], [2.662, 5.581, 12.325], [-0.247, 4.48, 15.87], [8.707, 10.0, 14.654], [8.39, 0.675, 16.655], [6.006, 9.288, 17.81], [5.408, 4.164, 15.612], [-0.443, 6.875, 16.07]]}, "run_times": ["melt and quench of 2 cells with the learned potential PET-MAD, 64 runs (162 atoms): 2,825 to 5,617 s each on 4 vCPUs (AMD EPYC, Intel Xeon).", "r²SCAN relaxation, 127 runs (162 atoms): 125 to 1,172 s each on 16 vCPUs (AMD EPYC, Intel Xeon).", "HSE06 single point, 4 runs (162 atoms): 470 to 717 s each on 16 vCPUs (AMD EPYC, Intel Xeon)."]}